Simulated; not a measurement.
{"formula": "Ag3IrF6", "space_group": "P2_1/c", "property": "refractive index and optical absorption", "method": {"name": "r²SCAN by independent particles, moved to HSE06's gap, without excitons, local fields, phonons or spin–orbit coupling", "program": "dft", "known_error": "In our tests on 54 crystals with direct gaps over 1.2 eV, it missed the refractive index measured below the gap by 3% on average, while Abbe numbers were about a quarter too high, and absorption near the edge was often only half the measured."}, "notes": ["The onsets share the error of HSE06's gap. We have no test on such crystals, and in our tests on nine compounds of Pd, Pt or Ir without moments, none an oxide, fluoride or chloride, HSE06 missed the measured gap by 0.3 eV on average, either way.", "The remaining notes are on the crystal's structure and ground state.", "The ground state's two gaps alone don't show whether spin–orbit coupling has inverted the bands.", "r²SCAN puts Cu's and Ag's filled d levels too high, so such a compound's gap is typically 1 to 2 eV too narrow, and can close.", "With spin–orbit coupling a gap in r²SCAN is usually too narrow, unless the bands are inverted, so it needn't be nearer the real one than the gap without."], "caution": "Some of these results are doubtful; see the notes after them.", "structure": {"cell": {"a": 5.814, "b": 6.18, "c": 9.292, "beta": 121.28}, "sites": [["Ag", "2a", 0, 0, 0], ["Ag", "4e", 0.2051, 0.0749, 0.7459], ["Ir", "2d", 0.5, 0, 0.5], ["F", "4e", 0.165, 0.1617, 0.4493], ["F", "4e", 0.2568, 0.7389, 0.4172], ["F", "4e", 0.4104, 0.062, 0.2634]], "relaxed_in": "r²SCAN", "starting_structure": "a calculated one from the Alexandria database"}, "values": {"refractive_index_at_long_wavelengths": 1.8, "electronic_permittivity": 3.25, "refractive_index_at_589_nm": 1.87, "refractive_index_at_589_nm_by_polarisation": {"along b": 1.85, "at 9° from c": 1.86, "nearly perpendicular to the bc plane": 1.89}, "birefringence_at_long_wavelengths": 0.015, "birefringence_at_589_nm": 0.044, "abbe_number": null, "onset_of_direct_absorption_at_1_per_μm_eV": 2.63, "onset_above_band_gap_eV": 0.63, "onset_of_direct_absorption_at_10_per_μm_eV": 4.64, "direct_absorption_at_589_nm_per_μm": 0.063, "efficiency_of_an_ideal_solar_cell_0.5_μm_thick_by_direct_absorption_percent": 10.3}, "ground_state": {"method": "r²SCAN", "program": "dft", "energy_above_hull_meV_per_atom": 13, "magnetic_order": "none"}, "notes_on_the_results": {"notes": ["Every transition is moved up by 1.44 eV, which makes the least direct gap 2.00 eV, as in HSE06. That is also its band gap.", "The transition across r²SCAN's least direct gap, at Γ, is forbidden or nearly so: its Kane energy 2|p|²/m is under 0.01 eV. No transition at that point up to 3.0 eV higher has a mean Kane energy of 1 eV.", "Direct absorption that is under 1 per μm, but can still matter in a thick piece, begins at the least direct gap of 2.00 eV.", "Some polarisation reaches 1 per μm at 2.29 eV, and at 3.37 eV all of them do, a spread of 1.08 eV. The first polarisation lies at 51° from a and the last along b, 90° apart.", "Up to 9 eV, the mean ε₂, smoothed by 0.1 eV, has peaks of 0.58 at 4.0 eV and 2.4 at 6.1 eV.", "Light of 589 nm lies above the direct gap, so the index there is the real part of a complex one, which we haven't tested and which can change fast with the wavelength. The mean index rises by 0.0312 from 656 to 486 nm, for an Abbe number of 27.7, which doesn't count, since the crystal absorbs at or near those wavelengths.", "Sunlight (AM1.5G) offers 14.5 mA/cm² above the band gap of 2.00 eV, of which a film 500 nm thick on a mirror, with no reflection at its front, absorbs 6.7. With only the radiative loss of a perfect absorber with that gap, a film's efficiency would be 10.3%. That is as uncertain as the absorption near the edge.", "The shift exceeds the gap that it corrects, so the strength of the absorption near the edge is uncertain. If p, d or f levels of Ir form a band edge, spin–orbit coupling mixes them, which can brighten a weak or forbidden transition, though not one that parity forbids, and can shrink the spread between polarisations.", "Spin–orbit coupling, which is left out, narrows the least direct gap by 0.36 eV, and may move the onsets by as much. The absorption at 589 nm could then be much stronger. A solar cell's efficiency could be far from this one."]}, "run_times": {"this_property": ["HSE06 single point with band energies (20 atoms, 60 k-points, bands at 6 k-points): 42 s on 16 vCPUs (AMD EPYC).", "r²SCAN single point with independent-particle optics (20 atoms, 120 k-points, 60-point k-mesh for the optics, 187 bands, k·p interpolation between the k-points): 34 s on 16 vCPUs (AMD EPYC).", "r²SCAN single point with independent-particle optics (20 atoms, 120 k-points, 1 k-point for the optics, 37 empty bands): 15 s on 16 vCPUs (AMD EPYC).", "Together these used 24 vCPU-minutes."]}}